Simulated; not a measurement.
{"formula": "Y3Pt7Ga4", "space_group": "C2/m", "property": "plasma frequency and Fermi velocity", "method": {"name": "r²SCAN", "program": "The DFT code and BoltzTraP2 26.3.1", "known_error": "In our tests on 28 metals, its plasma frequencies missed the measured ones by 13% in the median and were mostly too high, most of all in the magnets Fe and FeSn, at 1.7 and 2.6 times the measured."}, "notes": ["BoltzTraP2 interpolated the bands from 1789 irreducible k-points. The sums over the Fermi surface are at 300 K, without spin–orbit coupling. The plasma frequency is Drude's, unscreened. All electrons are taken to have one mean free path λ, which isn't calculated. Correlations that make electrons heavier are left out."], "structure": {"cell": {"a": 15.445, "b": 4.067, "c": 9.617, "beta": 125}, "sites": [["Y", "2a", 0, 0, 0], ["Y", "4i", 0.3266, 0, 0.3311], ["Pt", "2c", 0, 0, 0.5], ["Pt", "4i", 0.1629, 0, 0.426], ["Pt", "4i", 0.3097, 0, 0.9563], ["Pt", "4i", 0.4942, 0, 0.7156], ["Ga", "4i", 0.1154, 0, 0.837], ["Ga", "4i", 0.3362, 0, 0.7278]], "relaxed_in": "r²SCAN", "starting_structure": "a calculated one from the Alexandria database"}, "values": {"plasma_frequency_eV": 3.05, "rms_fermi_velocity_1e5_m_per_s": 3.97, "resistivity_times_mean_free_path_1e-16_ohm_m2": 23.2, "lowest_plasma_frequency_eV": 2.5, "highest_plasma_frequency_eV": 3.5, "resistivity_times_mean_free_path_along_best_axis_1e-16_ohm_m2": 18.4, "resistivity_times_mean_free_path_along_worst_axis_1e-16_ohm_m2": 32.4}, "ground_state": {"method": "r²SCAN", "program": "dft", "energy_above_hull_meV_per_atom": 16, "magnetic_order": "none"}, "notes_on_the_results": {"notes": ["The plasma frequency is 3.50 eV along b, 3.06 at 2° from c and 2.50 at 2° from the normal to the bc plane, with a root mean square of 3.05. On their own k-mesh, these sums have 0.40 states per eV and atom at the Fermi level.", "The resistivity times λ is 18.4 × 10⁻¹⁶ Ω m² along b, 22.9 at 3° from c and 32.4 at 3° from the normal to the bc plane, with a harmonic mean of 23.2."]}, "run_times": {"this_property": ["r²SCAN single point with band energies, 8 runs (14 atoms, 200 k-points): from 15 s (bands at 85 k-points) to 57 s (bands at 895 k-points) on 16 vCPUs (AMD EPYC), summing to 4.9 min.", "BoltzTraP2, band interpolation and Boltzmann transport, 4 runs (14 atoms, 6 bands): from 3 s (264 irreducible k-points) to 17 s (1,789 irreducible k-points) on 4 vCPUs (AMD EPYC), summing to 27 s.", "Together these used 80 vCPU-minutes."]}}